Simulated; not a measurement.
{"formula": "KPbMgCl6", "space_group": "P-31c", "property": "Bader charges", "method": {"name": "r²SCAN+rVV10, with Bader's analysis of the density", "program": "our DFT code", "known_error": "In our tests on over 100 crystals, our DFT code's and VASP's mean charges of an element differed by 0.01 e in the median, and by about 0.3 e at most, in perchlorates, where our DFT code's match a calculation with all the electrons."}, "notes": ["A Bader charge is not an oxidation state: in a salt it's usually smaller, and in an alloy it also counts how the atoms share the space.", "Our own script averages the atoms' charges, and gives any maximum of the density on a bond between two like atoms of a non-metal or metalloid to those atoms.", "The values leave out spin–orbit coupling.", "The remaining notes are on the crystal's structure and ground state.", "r²SCAN+rVV10 can choose the wrong magnetic order, or give one to a crystal that really has none."], "caution": "The crystal's structure or ground state is in some doubt; see the notes after the results.", "structure": {"cell": {"a": 6.757, "c": 13.187}, "sites": [["K", "2b", 0, 0, 0], ["Pb", "2c", "1/3", "2/3", 0.25], ["Mg", "2d", "2/3", "1/3", 0.25], ["Cl", "12i", 0.023, 0.3811, 0.6372]], "relaxed_in": "r²SCAN+rVV10", "starting_structure": "a calculated one from the Alexandria database"}, "values": {"mean_charges_e": {"K": 0.87, "Pb": 1.5, "Mg": 1.74, "Cl": -0.69}, "mean_basin_volumes_Å3": {"K": 21.6, "Pb": 20.3, "Mg": 5.5, "Cl": 34.6}}, "ground_state": {"method": "r²SCAN+rVV10", "program": "our DFT code", "energy_above_hull_meV_per_atom": 74, "magnetic_order": "antiferromagnetic", "kind_of_order_is_decided_in_this_method": false}, "notes_on_the_results": {"notes": ["The basins leave out 2% of the cell, where the density is under 0.001 electrons per bohr³.", "The remaining notes are on the crystal's structure and ground state.", "The magnetic order is undecided, since the lowest states are too close to rank with confidence.", "The gap depends on the order: in r²SCAN+rVV10 and on the same k-points, another state, with a net moment of 1.0 μB per formula unit, has a gap that is 0.14 eV narrower.", "The ground state's band edges weren't searched for again with spin–orbit coupling, so its gap with that may be too wide.", "In r²SCAN+rVV10, a gap as narrow as this crystal's is often half the real one, or less.", "By the formula's charges, its Pb has a partly filled s shell, so in the real crystal those ions may split into two valences, and have no moments. In our tests the lowest forms of BaBiO₃, SrBiO₃ and BiO₂ had two Bi sites and no moments."]}, "run_times": {"this_property": ["Our DFT code, r²SCAN+rVV10 single point with Bader charges (36 atoms, 54 k-points, spin-polarised): 2.0 min on 16 vCPUs (Intel Xeon)."]}}